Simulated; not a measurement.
{"formula": "Y4Cu7O16", "space_group": "P-1", "property": "magnetic ground state among collinear orders", "method": {"name": "r²SCAN", "program": "dft", "known_error": "On insulators without a U in our tests, it told rightly whether a magnet has a net moment or is an antiferromagnet in 124 of 135, missed measured ordered moments by 0.4 μB on average, and gave an order to 9 of 22 that really have none. Its competing phases and elements may have used one too. Put on one zero, their energies agreed within 0.13 meV per atom in nine of ten, but about one magnetic run in fifty ended in another state."}, "notes": ["The moments are spins alone, and a site's is that within a sphere whose radius is about 0.4 of its atom's shortest bond.", "A label such as Cu2 counts that element's sites, in the structure's order."], "caution": "Some of these results are doubtful; see the notes after them.", "structure": {"cell": {"a": 6.132, "b": 10.005, "c": 10.171, "alpha": 101.65, "beta": 97.11, "gamma": 97.13}, "sites": [["Y", "2i", 0.1052, 0.686, 0.5345], ["Y", "2i", 0.1545, 0.8188, 0.2149], ["Y", "2i", 0.3468, 0.1933, 0.2807], ["Y", "2i", 0.4117, 0.3053, 0.973], ["Cu", "1a", 0, 0, 0], ["Cu", "1b", 0, 0, 0.5], ["Cu", "1c", 0, 0.5, 0], ["Cu", "1f", 0.5, 0, 0.5], ["Cu", "2i", 0.136, 0.7468, 0.8739], ["Cu", "2i", 0.2476, 0.4994, 0.7495], ["Cu", "2i", 0.2603, 0.5021, 0.2571], ["Cu", "2i", 0.266, 0.9972, 0.7623], ["Cu", "2i", 0.3631, 0.2453, 0.6217], ["O", "2i", 0.0196, 0.4893, 0.3513], ["O", "2i", 0.0605, 0.8378, 0.7411], ["O", "2i", 0.0691, 0.1742, 0.6091], ["O", "2i", 0.1129, 0.3897, 0.8545], ["O", "2i", 0.1531, 0.105, 0.9006], ["O", "2i", 0.1711, 0.3266, 0.1466], ["O", "2i", 0.2073, 0.6645, 0.0149], ["O", "2i", 0.2333, 0.0141, 0.4027], ["O", "2i", 0.2397, 0.9961, 0.1212], ["O", "2i", 0.2722, 0.3175, 0.481], ["O", "2i", 0.3339, 0.6822, 0.3573], ["O", "2i", 0.3621, 0.8983, 0.6121], ["O", "2i", 0.3807, 0.6102, 0.6534], ["O", "2i", 0.4253, 0.8152, 0.8903], ["O", "2i", 0.4526, 0.1613, 0.7639], ["O", "2i", 0.4877, 0.5161, 0.1526]], "relaxed_in": "r²SCAN", "starting_structure": "a calculated one from the Materials Project"}, "values": {"magnetic_order": "ferrimagnetic", "kind_of_order_is_decided_in_this_method": true, "net_moment_μB_per_formula_unit": 0.0, "site_moments_μB": {"Cu2": -0.07, "Cu3": 0.51, "Cu4": -0.32, "Cu6": 0.03, "Cu8": -0.11, "O4": 0.06, "O7": 0.06, "O8": -0.04, "O12": -0.04}, "list_of_orders": [{"order": "the ground state's order (spins opposed in none of the Cu3–Cu3 pairs at 6.13 Å, all of the Cu3–Cu4 pairs at 6.51 Å and all at 8.40 Å)", "energy_meV_per_magnetic_atom": -3.8}, {"order": "spins opposed in none of the Cu3–Cu3 pairs at 6.13 Å, half of the Cu3–Cu4 pairs at 6.51 Å and half at 8.40 Å", "energy_meV_per_magnetic_atom": -2.1}, {"order": "spins opposed in none of the Cu3–Cu3 pairs at 6.13 Å, none of the Cu3–Cu4 pairs at 6.51 Å and all at 8.40 Å", "energy_meV_per_magnetic_atom": -0.7}, {"order": "spins opposed in all of the Cu3–Cu3 pairs at 6.13 Å, all of the Cu3–Cu4 pairs at 6.51 Å and none at 8.40 Å", "energy_meV_per_magnetic_atom": -0.1}, {"order": "parallel spins", "energy_meV_per_magnetic_atom": 0}]}, "ground_state": {"method": "r²SCAN", "program": "dft", "energy_above_hull_meV_per_atom": 57}, "notes_on_the_results": {"notes": ["By their coarse meshes of k-points, the list's energies can be several meV off.", "Spins are parallel out to 6.13 Å, and opposed in all of the Cu3–Cu4 pairs at 6.51 Å and in all at 7.59 Å.", "This is the lowest state found from 17 collinear starts. The list's distances and energies, per magnetic atom, are from rougher runs with fewer k-points, on the structure relaxed from parallel spins. With the full k-points, and relaxed only where that promised a gain, this state lies 3.8 meV per magnetic atom below parallel spins. Relaxing this order promised next to no gain, so its structure is the one to which the parallel start relaxed. The list leaves out further states, from +2.2 up. The atoms that count as magnetic here are 1/7 of the Cu.", "Without a U, the gap in r²SCAN of a compound with moments on an open d shell can be several times too narrow."]}}